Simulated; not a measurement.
{"formula": "V3(PO4)4", "space_group": "P2_1/c", "property": "effective masses", "method": {"name": "r²SCAN+U without spin–orbit coupling or phonons, as the bare bands' conductivity masses, averaged over each edge's carriers at 300 K", "program": "The DFT code and BoltzTraP2 26.3.1"}, "notes": ["A carrier's mass is the harmonic mean over directions.", "The distance to the next band is the least at one k-point, among the states within 0.1 eV of the edge.", "A density-of-states mass is that of one band with both spins which would hold as many carriers.", "The moments are held in their order, which a real crystal may have lost at 300 K. Another order, even of nearly the same energy, can halve or double a heavy mass.", "Values are capped at 50 mₑ. A heavier mass is only rough, and the interpolation's noise can make it far too light.", "These masses can depend strongly on the U, and with the same U two codes differed by a quarter in one of our tests. Real carriers in such a crystal may hop as small polarons, which are left out.", "Coordinates of k are in the reciprocal axes of the conventional cell.", "The remaining notes are on the crystal's structure and ground state.", "r²SCAN+U can choose the wrong magnetic order, or give one to a crystal that really has none.", "A U can give moments to a compound with one d electron that really has none, as it does the metal SrVO₃, and VO₂, whose ions really pair."], "caution": "Some of these results are doubtful; see the notes after them.", "structure": {"cell": {"a": 8.216, "b": 5.053, "c": 15.248, "beta": 114.4}, "sites": [["V", "2a", 0, 0, 0], ["V", "4e", 0.3197, 0.1026, 0.3028], ["P", "4e", 0.0312, 0.5027, 0.1461], ["P", "4e", 0.4289, 0.074, 0.1184], ["O", "4e", 0.0285, 0.7034, 0.935], ["O", "4e", 0.0633, 0.7241, 0.6146], ["O", "4e", 0.1247, 0.0157, 0.3208], ["O", "4e", 0.1987, 0.0836, 0.7318], ["O", "4e", 0.2467, 0.0999, 0.0351], ["O", "4e", 0.41, 0.0415, 0.2153], ["O", "4e", 0.4528, 0.6934, 0.8768], ["O", "4e", 0.4844, 0.1866, 0.8949]], "relaxed_in": "r²SCAN+U (U = 1 eV on V)", "starting_structure": "a calculated one from the Materials Project"}, "values": {"electron_mass_mₑ": 3.9, "electron_masses_by_direction_mₑ": {"along b": 1.5, "at 10° from the normal to the ab plane": 12, "at 10° from a": 33}, "electron_density_of_states_mass_mₑ": 2.9, "effective_density_of_conduction_states_at_300_K_per_cm3": 1.3e+20, "conduction_bottom_at": "Γ", "distance_to_the_next_conduction_band_of_its_spin_eV": 0.0, "distance_to_the_conduction_bottom_of_the_other_spin_eV": 0.86, "hole_mass_mₑ": 8.5, "hole_masses_by_direction_mₑ": {"along b": 3.8, "at 26° from the normal to the bc plane": 13, "at 4° from [10−1]": "over 50"}, "hole_density_of_states_mass_mₑ": 7.3, "effective_density_of_valence_states_at_300_K_per_cm3": 5e+20, "valence_top_at": "zone-boundary point k = (0.5, 0.5, 0)", "distance_to_the_next_valence_band_of_its_spin_eV": 0.0, "distance_to_the_valence_top_of_the_other_spin_eV": 1.18}, "ground_state": {"method": "r²SCAN+U", "program": "dft", "energy_above_hull_meV_per_atom": 23, "magnetic_order": "ferromagnetic"}, "notes_on_the_results": {"notes": ["Holes, whose edge lies at the zone-boundary point k = (0.5, 0.5, 0): 3.76 mₑ along b, 12.8 at 26° from the normal to the bc plane and 100 at 4° from [10−1], with a harmonic mean of 8.49. Their density-of-states mass, that of one band with both spins which would hold as many carriers as all their valleys do, is 7.30 mₑ. Two bands of one spin meet at the edge, to within 5 meV. The other spin's edge lies about 1.18 eV lower.", "The gap of these bands, 0.91 eV, is well under HSE06's, 2.50, but HSE06 can overstate the gaps of such compounds, so either may be the nearer."], "on_the_method": {"known_error": "We have no test on magnets or on bands as narrow as its electrons' and holes', whose masses depend strongly on the functional and the U, and whose real carriers often hop as small polarons."}}, "run_times": {"this_property": ["r²SCAN+U single point with band energies, 5 runs (46 atoms, 80 k-points, spin-polarised): from 52 s (bands at 15 k-points) to 2.8 min (bands at 320 k-points) on 16 vCPUs (AMD EPYC), summing to 8.8 min.", "BoltzTraP2, band interpolation and Boltzmann transport (46 atoms, 12 bands, 234 irreducible k-points): 4 s on 4 vCPUs (Intel Xeon).", "Together these used 2.4 vCPU-hours."]}}